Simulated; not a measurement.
{"material": "amorphous SiO₂/largely crystalline HfO₂ with an oxide layer of 50% Be and 50% Ti", "family": "dipole layers between amorphous silica and largely crystalline hafnia", "design": {"dopant": "Ti", "codopant": "Be", "share": 50}, "added_cations_1e14_per_cm2": {"Be": 3.63, "Ti": 3.63}, "method": "Learned potentials made this structure. NEP89 quenched the two films, and PET-MAD relaxed them, and then, with every mass set to 25 u, melted the middle of the stack at 5000 K, held it at 3200 K for 4.5 ps, cooled it to 1400 K in 9 ps and then to 100 K, and relaxed it. r²SCAN at 500 eV (PAW, Γ point, dipole correction) then relaxed it for up to 12 steps, towards 0.12 eV/Å. Atoms tagged 0 stayed where the potentials put them, and those tagged 2 moved as one body. The undoped stacks' and crystalline oxides' values were calculated beforehand in the DFT code, with the same PAW files. A threshold shift is the vacuum step of a blank, which is the same stack with a layer of HfO₂, less this stack's.", "check_against_measurements": "This method missed its check: for six elements, differences between mean shifts were 0.32 V off, where 0.25 was allowed and predicting no change gives 0.44. That supports a large change's direction, and not its size. The other quantities are unchecked. No measured shift was compared for Be. Measured with Ti alone, in other stacks: about +0.25 V for 1 nm of its oxide (Maeng et al., Applied Physics Letters 96, 082905, 2010).", "limits": "There is no silicon channel, gate metal or fixed charge, and the layer was put at the interface by hand. The potentials have no explicit long-range electrostatics. PET-MAD's energies favour large dipoles more than r²SCAN's do, so it probably exaggerates differences between layers. The slab's free faces can set its gap. The melt's height is fixed by an assumed volume for each oxide, which the added thickness mostly repeats.", "note": "This is one small glass. Its step scatters from glass to glass by 0.6 to 1.2 V, depending on the layer, so only the mean of many is a prediction. A state's shares are as the DFT code divides it among the atoms, and another division would give other shares.", "zero_of_the_shifts": "The blank only adds HfO₂ to HfO₂, which should shift nothing, yet its vacuum step lies 0.26 ± 0.05 V from that of the stack with no layer, for an unknown cause. So the zero of these shifts is unsure by about that much, and those from the blank were mostly more negative than the measured ones.", "threshold_shift_of_all_cells_V": {"mean": 0.081, "standard_error": 0.068, "cells": 128, "mean_from_the_stack_with_no_layer": 0.345}, "r2SCAN": {"vacuum_step_hafnia_less_silica_eV": -1.579, "slab_gap_eV": 2.78, "highest_filled_state_shares": {"Si": 0.03, "O": 0.94, "Hf": 0.03, "Ti": 0.0, "Be": 0.0}, "lowest_empty_state_shares": {"Si": 0.01, "O": 0.22, "Hf": 0.03, "Ti": 0.73, "Be": 0.0}, "threshold_shift_V": -0.822, "largest_force_left_eV_per_angstrom": 0.079, "dopants": {"Be": {"effective_coordination_number": 3.35, "oxygen_bond_angstrom": 1.608, "share_of_its_oxygens_on_Si": 0.38, "share_of_its_oxygens_on_Hf": 0.62}, "Ti": {"effective_coordination_number": 4.43, "oxygen_bond_angstrom": 1.866, "share_of_its_oxygens_on_Si": 0.5, "share_of_its_oxygens_on_Hf": 0.5}}, "Si_O_Si_bridges": 40, "oxygens_on_one_Si": 16, "O_O_bonds": 0}, "structure_from_the_learned_potentials": {"cell_angstrom": [10.5, 10.5, 28.0], "elements": "Si O O O O O Si Si Si O O Si O O O O Si O Si O O Si Si O O O Si O O Si O O Si Si O Si O Si O O Si Si Si O O O O O Si O O O O O O O O O Si O O O Si O Si O Si O O O Si O Hf Hf Hf O O O O O O O O O O O O Hf Hf Hf O O Hf Hf Hf O Hf Hf O Hf Hf O O O O O Hf O O O Hf Hf O Hf O O O Hf O Hf O O O O O O O O Hf O O O O O O Hf Hf Hf O Hf O O O O O O O Ti Be Ti O Ti O O O O Be O Be O Be O O Ti", "tags": "11100010111010010101100000010100011110001100100101010010101101101001010122221122211221111112112221212121112211112111221221111222221221212221112211111111111111111111", "positions_angstrom": [[10.116, 6.608, 11.633], [9.06, 5.031, 9.666], [5.177, 9.499, 10.064], [1.648, 9.165, 5.496], [3.771, 7.743, 5.118], [7.476, 1.032, 5.759], [3.128, 0.698, 11.561], [8.667, 5.42, 8.173], [4.38, 9.599, 17.226], [9.898, 3.344, 14.231], [5.43, 3.379, 11.397], [5.131, 8.196, 5.905], [2.793, 9.758, 10.898], [7.151, 5.95, 8.053], [3.136, 3.356, 7.062], [9.471, 7.734, 10.664], [9.757, 3.975, 6.15], [9.087, 5.43, 12.115], [4.71, 3.02, 7.034], [3.833, 1.593, 10.411], [1.863, 4.21, 9.332], [0.182, 9.459, 6.112], [2.316, 7.725, 5.815], [6.136, 0.165, 7.782], [9.752, 8.157, 5.775], [8.655, 4.036, 7.339], [6.038, 0.501, 6.222], [1.671, 1.314, 11.869], [9.465, 2.635, 5.345], [1.519, 4.491, 10.906], [4.958, 1.707, 6.096], [1.26, 6.576, 5.396], [10.224, 6.617, 5.96], [3.99, 8.663, 10.822], [6.709, 1.504, 12.898], [5.222, 2.324, 10.12], [10.354, 7.197, 13.168], [5.891, 5.716, 7.064], [1.317, 1.88, 8.363], [0.708, 3.971, 6.867], [6.36, 10.195, 9.272], [4.372, 4.302, 12.453], [0.189, 0.71, 8.522], [9.818, 6.382, 7.532], [8.149, 9.916, 11.655], [0.458, 9.828, 7.688], [9.933, 0.17, 5.397], [6.515, 1.195, 10.126], [9.016, 1.282, 6.113], [0.258, 3.61, 11.486], [6.062, 6.858, 5.89], [10.338, 0.466, 10.066], [9.345, 1.273, 7.734], [4.539, 5.926, 7.955], [3.556, 7.496, 9.796], [2.402, 7.455, 7.425], [9.356, 5.142, 15.964], [9.585, 5.311, 5.222], [0.314, 0.491, 11.614], [2.898, 4.28, 11.758], [4.741, 8.423, 7.476], [6.984, 7.568, 11.39], [0.279, 8.72, 13.559], [5.104, 2.772, 8.578], [8.084, 8.556, 10.766], [5.697, 9.625, 5.399], [1.774, 3.389, 7.932], [1.008, 6.04, 11.054], [5.662, 4.224, 6.464], [5.112, 5.697, 12.607], [3.788, 7.325, 8.232], [7.652, 9.222, 9.327], [4.393, 4.564, 22.442], [7.893, 9.817, 22.46], [6.142, 1.9, 21.345], [7.893, 0.785, 21.067], [2.707, 7.164, 19.2], [6.273, 8.992, 13.855], [6.144, 8.522, 22.829], [4.394, 3.311, 20.857], [7.896, 8.566, 20.874], [7.994, 9.803, 17.75], [4.356, 8.012, 17.174], [6.14, 5.712, 22.874], [6.139, 0.466, 22.881], [4.116, 10.001, 15.601], [6.339, 2.171, 19.113], [5.473, 0.18, 14.103], [4.489, 6.285, 18.221], [5.562, 3.746, 15.533], [0.32, 10.288, 18.347], [4.393, 0.784, 21.06], [8.57, 5.267, 14.103], [1.074, 4.047, 18.751], [4.392, 9.818, 22.457], [0.892, 0.785, 21.06], [0.892, 4.566, 22.447], [9.622, 3.074, 16.237], [4.395, 8.564, 20.873], [7.617, 4.098, 18.821], [7.891, 4.564, 22.445], [7.11, 3.899, 14.009], [2.643, 0.468, 22.878], [9.736, 1.388, 12.442], [8.985, 1.185, 16.453], [1.195, 8.389, 16.663], [2.644, 7.154, 21.354], [9.639, 3.272, 22.82], [8.136, 5.886, 18.161], [1.173, 0.431, 15.956], [4.382, 3.092, 18.716], [0.965, 7.776, 18.564], [9.646, 8.525, 22.83], [7.879, 7.943, 18.62], [9.664, 7.59, 19.414], [5.532, 10.383, 17.93], [7.893, 6.04, 21.062], [9.642, 1.903, 21.349], [4.61, 2.599, 16.859], [9.644, 7.155, 21.355], [2.644, 5.713, 22.875], [0.469, 5.835, 18.015], [0.969, 2.783, 17.139], [1.827, 8.791, 14.073], [2.502, 2.078, 19.138], [2.644, 3.273, 22.812], [0.888, 3.312, 20.863], [9.644, 0.468, 22.882], [2.643, 1.901, 21.343], [7.892, 3.312, 20.86], [9.577, 3.43, 18.663], [9.642, 5.713, 22.875], [0.894, 6.037, 21.061], [9.76, 9.345, 14.613], [0.893, 8.563, 20.873], [9.734, 9.715, 16.555], [0.893, 9.819, 22.456], [6.143, 7.155, 21.353], [6.142, 3.27, 22.814], [7.004, 1.123, 17.34], [6.065, 7.279, 19.188], [5.667, 4.68, 18.922], [4.394, 6.037, 21.056], [2.643, 8.525, 22.827], [7.245, 6.627, 14.121], [3.051, 4.641, 18.531], [4.003, 0.646, 12.879], [1.574, 0.929, 17.814], [9.425, 6.14, 17.194], [2.24, 9.496, 15.658], [6.326, 1.283, 15.507], [7.946, 1.222, 11.686], [0.329, 9.504, 12.159], [4.417, 3.534, 13.883], [7.484, 3.28, 16.925], [5.016, 5.369, 16.456], [6.876, 3.148, 12.632], [4.391, 8.176, 12.26], [9.056, 4.258, 10.975], [9.225, 7.763, 16.984], [10.227, 2.867, 12.799], [2.909, 10.145, 17.747], [8.061, 3.116, 11.522], [6.008, 7.364, 12.913]]}, "structure_after_r2SCAN": {"cell_angstrom": [10.5, 10.5, 28.0], "elements": "Si O O O O O Si Si Si O O Si O O O O Si O Si O O Si Si O O O Si O O Si O O Si Si O Si O Si O O Si Si Si O O O O O Si O O O O O O O O O Si O O O Si O Si O Si O O O Si O Hf Hf Hf O O O O O O O O O O O O Hf Hf Hf O O Hf Hf Hf O Hf Hf O Hf Hf O O O O O Hf O O O Hf Hf O Hf O O O Hf O Hf O O O O O O O O Hf O O O O O O Hf Hf Hf O Hf O O O O O O O Ti Be Ti O Ti O O O O Be O Be O Be O O Ti", "tags": "11100010111010010101100000010100011110001100100101010010101101101001010122221122211221111112112221212121112211112111221221111222221221212221112211111111111111111111", "positions_angstrom": [[10.143, 6.657, 11.604], [9.09, 5.049, 9.652], [5.211, 9.519, 10.076], [1.648, 9.165, 5.496], [3.771, 7.743, 5.118], [7.476, 1.032, 5.759], [3.147, 0.726, 11.55], [8.667, 5.42, 8.173], [4.448, 9.718, 17.152], [9.912, 3.451, 14.166], [5.462, 3.422, 11.364], [5.131, 8.196, 5.905], [2.818, 9.793, 10.872], [7.151, 5.95, 8.053], [3.136, 3.356, 7.062], [9.502, 7.776, 10.631], [9.757, 3.975, 6.15], [9.11, 5.482, 12.079], [4.71, 3.02, 7.034], [3.86, 1.622, 10.413], [1.87, 4.237, 9.31], [0.182, 9.459, 6.112], [2.316, 7.725, 5.815], [6.136, 0.165, 7.782], [9.752, 8.157, 5.775], [8.655, 4.036, 7.339], [6.038, 0.501, 6.222], [1.694, 1.36, 11.845], [9.465, 2.635, 5.345], [1.538, 4.529, 10.879], [4.958, 1.707, 6.096], [1.26, 6.576, 5.396], [10.224, 6.617, 5.96], [4.009, 8.691, 10.817], [6.741, 1.581, 12.849], [5.249, 2.342, 10.113], [10.356, 7.26, 13.139], [5.891, 5.716, 7.064], [1.317, 1.88, 8.363], [0.708, 3.971, 6.867], [6.38, 10.215, 9.27], [4.398, 4.361, 12.399], [0.189, 0.71, 8.522], [9.818, 6.382, 7.532], [8.194, 9.958, 11.632], [0.458, 9.828, 7.688], [9.933, 0.17, 5.397], [6.54, 1.217, 10.116], [9.016, 1.282, 6.113], [0.275, 3.651, 11.455], [6.062, 6.858, 5.89], [10.321, 0.524, 10.068], [9.345, 1.273, 7.734], [4.539, 5.926, 7.955], [3.579, 7.516, 9.798], [2.402, 7.455, 7.425], [9.407, 5.278, 15.889], [9.585, 5.311, 5.222], [0.334, 0.543, 11.603], [2.922, 4.322, 11.715], [4.741, 8.423, 7.476], [7.017, 7.609, 11.371], [0.321, 8.78, 13.511], [5.104, 2.772, 8.578], [8.115, 8.596, 10.747], [5.697, 9.625, 5.399], [1.774, 3.389, 7.932], [1.038, 6.08, 11.044], [5.662, 4.224, 6.464], [5.143, 5.753, 12.517], [3.788, 7.325, 8.232], [7.681, 9.255, 9.307], [4.45, 4.75, 22.338], [7.95, 10.003, 22.356], [6.2, 2.086, 21.241], [7.95, 0.971, 20.964], [2.772, 7.319, 19.105], [6.341, 9.083, 13.778], [6.202, 8.708, 22.725], [4.451, 3.497, 20.753], [7.954, 8.752, 20.771], [8.11, 9.973, 17.69], [4.356, 8.131, 17.046], [6.198, 5.898, 22.771], [6.197, 0.652, 22.777], [4.19, 10.122, 15.531], [6.39, 2.32, 19.014], [5.535, 0.262, 14.047], [4.543, 6.424, 18.128], [5.6, 3.831, 15.458], [0.405, 10.52, 18.236], [4.45, 0.97, 20.956], [8.586, 5.377, 14.052], [1.146, 4.183, 18.648], [4.45, 10.005, 22.353], [0.95, 0.971, 20.957], [0.95, 4.752, 22.343], [9.677, 3.208, 16.166], [4.452, 8.75, 20.77], [7.673, 4.257, 18.716], [7.949, 4.75, 22.342], [7.139, 3.989, 13.929], [2.7, 0.654, 22.774], [9.767, 1.431, 12.453], [9.053, 1.323, 16.343], [1.246, 8.561, 16.61], [2.702, 7.34, 21.25], [9.697, 3.458, 22.716], [8.204, 6.04, 18.076], [1.294, 0.552, 15.827], [4.443, 3.26, 18.619], [1.02, 7.895, 18.478], [9.703, 8.711, 22.727], [7.935, 8.104, 18.513], [9.717, 7.775, 19.316], [5.646, 10.448, 17.833], [7.951, 6.226, 20.958], [9.699, 2.089, 21.245], [4.635, 2.689, 16.782], [9.702, 7.342, 21.251], [2.702, 5.899, 22.771], [0.522, 5.98, 17.922], [1.046, 2.939, 17.021], [1.871, 8.825, 14.015], [2.561, 2.266, 19.037], [2.701, 3.459, 22.709], [0.946, 3.498, 20.759], [9.701, 0.654, 22.778], [2.7, 2.088, 21.24], [7.95, 3.499, 20.756], [9.638, 3.572, 18.535], [9.7, 5.899, 22.771], [0.952, 6.223, 20.957], [9.82, 9.462, 14.54], [0.951, 8.749, 20.769], [9.821, 9.872, 16.475], [0.95, 10.005, 22.352], [6.201, 7.341, 21.25], [6.199, 3.456, 22.71], [7.077, 1.248, 17.262], [6.112, 7.451, 19.072], [5.734, 4.839, 18.846], [4.452, 6.224, 20.952], [2.7, 8.711, 22.723], [7.225, 6.697, 14.134], [3.104, 4.802, 18.412], [4.016, 0.682, 12.869], [1.675, 1.104, 17.672], [9.484, 6.293, 17.101], [2.327, 9.588, 15.56], [6.382, 1.389, 15.442], [7.987, 1.265, 11.662], [0.377, 9.544, 12.102], [4.426, 3.608, 13.834], [7.527, 3.414, 16.834], [5.065, 5.46, 16.375], [6.924, 3.221, 12.566], [4.395, 8.228, 12.269], [9.097, 4.293, 10.956], [9.293, 7.911, 16.888], [10.255, 2.921, 12.771], [3.002, 10.301, 17.679], [8.104, 3.149, 11.468], [6.028, 7.429, 12.892]]}, "run_times": ["melt and quench of 2 cells with the learned potential PET-MAD, 64 runs (164 atoms): 2,217 to 6,527 s each on 4 vCPUs (AMD EPYC, Intel Xeon).", "r²SCAN relaxation, 128 runs (164 atoms): 104 to 839 s each on 16 vCPUs (AMD EPYC, Intel Xeon).", "HSE06 single point, 4 runs (164 atoms): 380 to 562 s each on 16 vCPUs (AMD EPYC)."]}